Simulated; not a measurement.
{"material": "TiIr₃ on Si(111)", "family": "metallic compounds on silicon and germanium", "design": {"semiconductor": "Si", "face": "(111)", "contact": "TiIr3"}, "name": "TiIr₃ on Si(111)", "semiconductor": "Si", "semiconductor_face": "(111)", "contact": "TiIr3", "contact_structure": "relaxed from COD 1523588", "contact_space_group": "Pm-3m", "spin": "none, so any magnetic order is left out", "terminating_element": null, "segregated_element": null, "method": "Periodic cells of alternating semiconductor and contact, each with two interfaces and its own orientation of the contact, which takes the strain. The learned potential PET-MAD chose each cell's endings and arrangement. Our DFT code then relaxed all but the semiconductor's middle in r²SCAN (PAW, 480 eV). A barrier joins r²SCAN's Fermi level to the bulk's HSE06 band edges through the electrostatic potential in that middle, with spin–orbit coupling in the valence edge. It and the interface energy are means of the cell's two interfaces. The interface energy is against the bulk semiconductor and the strained contact, whose strain energy is the learned potential's, at the chemical potentials given, and against the pure element for any added atoms. A relaxation has settled once its forces are under 0.12 eV/Å and the next step promises under 0.03 eV, or once they are under 0.35 eV/Å and two steps have gained under 0.03 eV.", "check_against_measurements": {"summary": "This method failed its comparison with measurements on such contacts. Against published barriers of 12 compound contacts on Si and Ge, half of them sputtered nitrides and most with one reading, it was 0.30 eV off (root mean square). The difference between two contacts was 0.36 eV off, which is worse than the 0.26 eV of predicting none, and had the right sign in only 7 of 18 pairs that differ by 0.2 eV or more. Three of the nitrides, including the worst miss, had an amorphous layer at the interface, which the calculation lacks, but it fails without them too. SiGe and interface energies are unchecked. So these values are this method's, and aren't known to be a real contact's.", "properties": {}}, "notes": ["with one cell, the barrier is that of the arrangement found, and another search could give a different one", "every interface is clean and at 0 K; the search lets the outer 3 to 4 Å of each crystal mix, which for a reactive metal can take up most or all of the contact, as that may be only 11 Å thick", "the search is short and can miss the lowest arrangement, and the barriers have no image lowering or band bending", "the k-mesh is shifted to leave out the zone's centre, so states at a band's very edge aren't sampled; a negative barrier means that the Fermi level lies in the band, and its size is rough", "VASP supplied the band edges' small steps from the k-mesh to the true extrema, and the spin–orbit shift"], "electron_barrier_eV": 0.55, "hole_barrier_eV": 0.57, "hse06_band_gap_eV": 1.12, "interface_energy_J_per_m2": 0.14, "values_are": "means over the cells", "cells_without_a_result": 0, "barrier_standard_error_eV": 0.14, "barrier_standard_error_is": "from the 0.14 eV by which such a contact's cells usually scatter", "chemical_potentials_against_the_elements_eV": {"Si": 0.0, "Ti": -1.57, "Ir": -0.52}, "cells": [{"contact_face": "(111)", "contact_strains_percent": [5.9, 5.9], "area_angstrom2": 115.3, "formula": "Ir86Si150Ti28", "electron_barrier_eV": 0.55, "hole_barrier_eV": 0.57, "interface_energy_J_per_m2": 0.14, "rough_electron_barriers_at_the_semiconductors_upper_and_lower_faces_from_the_field_in_its_middle_eV": [0.44, 0.65], "depth_of_the_deepest_atom_whose_bonding_differs_from_the_bulks_angstrom": 3.7, "k_mesh": [4, 4, 1], "largest_force_eV_per_angstrom": 0.083, "relaxation_settled": true, "thickest_mixed_layer_angstrom": 0.6, "contact_atoms": 114, "contact_atoms_over_3.6_angstrom_from_the_semiconductors": 80, "structure_from_the_learned_potential": {"lattice_angstrom": [[11.539, 0.0, 0.0], [-5.77, 9.993, 0.0], [-5.229, 2.606, 40.886]], "species": ["Ti", "Ti", "Ti", "Ti", "Ir", "Ir", "Ir", "Ir", "Ir", "Ir", "Ir", "Ir", "Ir", "Ir", "Ir", "Ir", "Ti", "Ti", "Ti", "Ti", "Ir", "Ir", "Ir", "Ir", "Ir", "Ir", "Ir", "Ir", "Ir", "Ir", "Ir", "Ir", "Si", "Si", "Si", "Si", "Si", "Si", "Si", "Si", "Si", "Si", "Si", "Si", "Si", "Si", "Ir", "Ir", "Si", "Si", "Si", "Si", "Si", "Si", "Si", "Si", "Si", "Si", "Si", "Si", "Si", "Si", "Si", "Si", "Si", "Si", "Si", "Si", "Si", "Si", "Si", "Si", "Si", "Si", "Si", "Si", "Si", "Si", "Si", "Si", "Si", "Si", "Si", "Si", "Si", "Si", "Si", "Si", "Si", "Si", "Si", "Si", "Si", "Si", "Si", "Si", "Si", "Si", "Si", "Si", "Si", "Si", "Si", "Si", "Si", "Si", "Si", "Si", "Si", "Si", "Si", "Si", "Si", "Si", "Si", "Si", "Si", "Si", "Si", "Si", "Si", "Si", "Si", "Si", "Si", "Si", "Si", "Si", "Si", "Si", "Si", "Si", "Si", "Si", "Si", "Si", "Si", "Si", "Si", "Si", "Si", "Si", "Si", "Si", "Si", "Si", "Si", "Si", "Si", "Si", "Si", "Si", "Si", "Si", "Si", "Si", "Si", "Si", "Si", "Si", "Si", "Si", "Si", "Si", "Si", "Si", "Si", "Si", "Si", "Si", "Si", "Si", "Si", "Si", "Si", "Si", "Si", "Si", "Si", "Si", "Si", "Si", "Si", "Si", "Ir", "Ir", "Ir", "Ir", "Ir", "Ir", "Ir", "Ir", "Ir", "Ir", "Ir", "Ir", "Ti", "Ti", "Ti", "Ti", "Ir", "Ir", "Ir", "Ir", "Ir", "Ir", "Ir", "Ir", "Ir", "Ir", "Ir", "Ir", "Ti", "Ti", "Ti", "Ti", "Ti", "Ti", "Ti", "Ti", "Ir", "Ir", "Ir", "Ir", "Ir", "Ir", "Ir", "Ir", "Ir", "Ir", "Ir", "Ir", "Ti", "Ti", "Ti", "Ti", "Ir", "Ir", "Ir", "Ir", "Ir", "Ir", "Ir", "Ir", "Ir", "Ir", "Ir", "Ir", "Ti", "Ti", "Ti", "Ti", "Ir", "Ir", "Ir", "Ir", "Ir", "Ir", "Ir", "Ir", "Ir", "Ir", "Ir", "Ir"], "cartesian_positions_angstrom": [[9.991, 1.271, -14.664], [1.347, 6.252, -14.589], [7.097, 6.242, -14.588], [4.224, 1.265, -14.588], [5.73, 8.746, -14.637], [2.767, 8.821, -14.594], [-0.064, 3.824, -14.621], [1.361, 1.208, -14.611], [-1.486, 6.266, -14.584], [-0.041, 8.79, -14.571], [-3.006, 8.773, -14.591], [7.111, 1.248, -14.556], [8.605, 3.818, -14.584], [2.873, 3.8, -14.537], [4.3, 6.21, -14.527], [5.656, 3.776, -14.489], [4.232, 7.975, -12.703], [1.323, 2.923, -12.713], [-1.534, 7.909, -12.651], [7.23, 2.983, -12.651], [-1.486, 2.989, -12.422], [11.418, 0.365, -12.413], [8.566, 0.488, -12.316], [-4.442, 7.929, -12.353], [1.389, 7.946, -12.31], [-0.122, 5.394, -12.325], [-2.907, 5.458, -12.322], [5.684, 0.389, -12.275], [2.756, 0.396, -12.33], [2.856, 5.514, -12.227], [4.201, 2.922, -12.168], [5.704, 5.37, -12.09], [10.128, 1.451, -10.67], [1.175, 6.23, -10.596], [7.295, 6.314, -10.598], [4.193, 1.102, -10.584], [7.157, 1.33, -10.562], [2.783, 8.856, -10.542], [5.655, 8.806, -10.561], [-0.004, 8.728, -10.503], [-1.74, 4.451, -10.504], [2.726, 3.854, -10.553], [1.215, 1.041, -10.546], [4.237, 6.563, -10.508], [5.848, 3.51, -10.501], [-3.108, 8.795, -10.48], [0.475, 3.253, -10.288], [-1.576, 6.931, -10.16], [1.872, 10.035, -8.457], [9.596, 1.124, -7.566], [0.155, 6.586, -8.395], [-5.784, 9.959, -8.358], [3.859, 0.138, -8.351], [-1.926, 3.396, -8.335], [7.678, 6.636, -8.28], [1.868, 3.301, -8.235], [3.859, 6.666, -8.191], [5.745, 3.394, -8.17], [-1.884, 7.823, -7.662], [1.925, 7.842, -7.463], [3.795, 4.452, -7.44], [-0.015, 4.446, -7.437], [1.913, 1.086, -7.458], [5.785, 7.779, -7.43], [5.779, 1.15, -7.436], [7.703, 4.453, -7.426], [7.693, 4.442, -5.104], [5.77, 7.773, -5.104], [9.616, 1.11, -5.104], [0.0, 4.442, -5.104], [-1.923, 7.773, -5.104], [1.923, 1.11, -5.104], [3.846, 4.442, -5.104], [1.923, 7.773, -5.104], [5.77, 1.11, -5.104], [-1.923, 5.552, -4.318], [-3.846, 8.883, -4.318], [0.0, 2.221, -4.318], [1.923, 5.552, -4.318], [0.0, 8.883, -4.318], [3.846, 2.221, -4.318], [5.77, 5.552, -4.318], [3.846, 8.883, -4.318], [7.693, 2.221, -4.318], [-1.923, 5.552, -1.963], [-3.846, 8.883, -1.963], [0.0, 2.221, -1.963], [1.923, 5.552, -1.963], [0.0, 8.883, -1.963], [3.846, 2.221, -1.963], [5.77, 5.552, -1.963], [3.846, 8.883, -1.963], [7.693, 2.221, -1.963], [0.0, 6.662, -1.178], [-1.923, 9.993, -1.178], [1.923, 3.331, -1.178], [3.846, 6.662, -1.178], [1.923, 9.993, -1.178], [5.77, 3.331, -1.178], [-3.846, 6.662, -1.178], [0.0, 0.0, -1.178], [-1.923, 3.331, -1.178], [0.0, 6.662, 1.178], [-1.923, 9.993, 1.178], [1.923, 3.331, 1.178], [3.846, 6.662, 1.178], [1.923, 9.993, 1.178], [5.77, 3.331, 1.178], [-3.846, 6.662, 1.178], [5.77, 9.993, 1.178], [-1.923, 3.331, 1.178], [1.923, 7.773, 1.963], [5.77, 1.11, 1.963], [3.846, 4.442, 1.963], [5.77, 7.773, 1.963], [9.616, 1.11, 1.963], [7.693, 4.442, 1.963], [-1.923, 7.773, 1.963], [1.923, 1.11, 1.963], [0.0, 4.442, 1.963], [1.923, 7.773, 4.318], [5.77, 1.11, 4.318], [3.846, 4.442, 4.318], [5.77, 7.773, 4.318], [9.616, 1.11, 4.318], [7.693, 4.442, 4.318], [-1.923, 7.773, 4.318], [1.923, 1.11, 4.318], [0.0, 4.442, 4.318], [3.846, 8.883, 5.104], [7.693, 2.221, 5.104], [5.77, 5.552, 5.104], [-3.846, 8.883, 5.104], [0.0, 2.221, 5.104], [-1.923, 5.552, 5.104], [0.0, 8.883, 5.104], [3.846, 2.221, 5.104], [1.923, 5.552, 5.104], [7.686, 2.219, 7.426], [1.918, 5.55, 7.447], [3.864, 8.879, 7.465], [-0.032, 8.878, 7.466], [3.825, 2.199, 7.466], [0.008, 2.199, 7.465], [-1.94, 5.574, 7.465], [5.774, 5.574, 7.466], [-3.852, 8.882, 7.494], [1.916, 9.984, 8.159], [5.757, 3.333, 8.16], [-1.924, 3.333, 8.159], [3.83, 6.655, 8.246], [1.916, 3.341, 8.244], [0.004, 6.654, 8.244], [-5.764, 9.984, 8.337], [-1.942, 9.985, 8.338], [-3.853, 6.675, 8.338], [7.683, 0.002, 10.477], [5.765, 3.326, 10.478], [9.601, 3.325, 10.477], [0.002, 6.652, 10.6], [3.825, 6.653, 10.603], [1.913, 3.342, 10.602], [-5.763, 9.981, 10.748], [-3.857, 6.681, 10.75], [-1.951, 9.98, 10.75], [5.79, 1.124, 11.304], [7.683, 4.404, 11.305], [9.574, 1.124, 11.306], [1.912, 7.826, 11.367], [3.886, 4.41, 11.367], [-0.061, 4.41, 11.367], [-1.859, 7.727, 11.528], [5.685, 7.73, 11.535], [1.912, 1.193, 11.533], [8.898, 1.517, 13.489], [7.677, 3.633, 13.492], [6.454, 1.513, 13.491], [1.905, 8.371, 13.688], [-0.536, 4.145, 13.688], [4.346, 4.141, 13.691], [-1.168, 7.331, 13.789], [1.907, 2.004, 13.791], [4.982, 7.332, 13.795], [-3.872, 8.892, 13.821], [6.082, 3.141, 15.198], [9.266, 3.136, 15.204], [7.681, 0.384, 15.202], [0.492, 3.024, 15.411], [0.423, 8.037, 15.414], [3.387, 8.038, 15.416], [-0.991, 5.598, 15.41], [4.8, 5.599, 15.414], [3.313, 3.026, 15.417], [-2.469, 8.077, 15.548], [6.275, 8.077, 15.56], [1.905, 0.51, 15.555], [10.591, 0.54, 15.614], [4.759, 0.539, 15.609], [7.675, 5.594, 15.614], [1.906, 5.552, 15.612], [0.471, 9.739, 17.562], [3.339, 9.738, 17.569], [-2.437, 4.7, 17.565], [-0.999, 2.215, 17.572], [4.82, 2.215, 17.565], [6.249, 4.697, 17.566], [3.328, 4.728, 17.612], [0.478, 4.726, 17.609], [1.906, 7.194, 17.614], [-5.361, 9.749, 17.688], [-2.369, 9.742, 17.683], [-3.856, 7.157, 17.687], [7.668, 2.216, 17.609], [-0.979, 7.207, 17.737], [4.764, 7.207, 17.742], [1.891, 2.234, 17.743], [4.794, 3.892, 19.818], [1.904, 8.899, 19.819], [-0.985, 3.895, 19.824], [-3.868, 8.896, 19.841], [9.094, 1.404, 19.771], [6.215, 6.343, 19.805], [3.378, 1.428, 19.803], [0.456, 6.38, 19.794], [7.685, 3.858, 19.763], [4.752, 8.89, 19.816], [1.906, 3.885, 19.798], [-0.918, 8.893, 19.802], [6.264, 1.4, 19.763], [3.35, 6.384, 19.801], [0.436, 1.421, 19.824], [-2.403, 6.336, 19.814], [1.877, 5.543, 21.996], [4.773, 0.543, 21.972], [7.658, 5.534, 21.973], [10.527, 0.549, 21.985], [6.217, 3.055, 21.948], [3.313, 8.027, 21.981], [0.459, 3.087, 21.987], [-2.428, 8.064, 21.95], [4.772, 5.538, 21.976], [7.671, 0.538, 21.961], [-0.954, 5.535, 21.981], [1.931, 0.542, 21.967], [3.352, 3.075, 21.971], [0.49, 8.033, 21.966], [9.131, 3.064, 21.964], [6.257, 8.046, 21.962], [-0.975, 7.228, 24.088], [1.893, 2.237, 24.078], [4.783, 7.233, 24.065], [7.684, 2.232, 24.053], [3.339, 4.725, 24.166], [0.452, 9.677, 24.146], [-2.41, 4.736, 24.167], [-5.298, 9.725, 24.148], [1.879, 7.214, 24.183], [4.796, 2.214, 24.133], [-3.809, 7.218, 24.15], [-0.975, 2.214, 24.161], [0.453, 4.735, 24.2], [-2.397, 9.694, 24.181], [6.242, 4.725, 24.142], [3.361, 9.705, 24.155]]}, "structure_relaxed_in_r2scan": {"lattice_angstrom": [[11.539, 0.0, 0.0], [-5.77, 9.993, 0.0], [-5.213, 2.61, 40.847]], "species": ["Ti", "Ti", "Ti", "Ti", "Ir", "Ir", "Ir", "Ir", "Ir", "Ir", "Ir", "Ir", "Ir", "Ir", "Ir", "Ir", "Ti", "Ti", "Ti", "Ti", "Ir", "Ir", "Ir", "Ir", "Ir", "Ir", "Ir", "Ir", "Ir", "Ir", "Ir", "Ir", "Si", "Si", "Si", "Si", "Si", "Si", "Si", "Si", "Si", "Si", "Si", "Si", "Si", "Si", "Ir", "Ir", "Si", "Si", "Si", "Si", "Si", "Si", "Si", "Si", "Si", "Si", "Si", "Si", "Si", "Si", "Si", "Si", "Si", "Si", "Si", "Si", "Si", "Si", "Si", "Si", "Si", "Si", "Si", "Si", "Si", "Si", "Si", "Si", "Si", "Si", "Si", "Si", "Si", "Si", "Si", "Si", "Si", "Si", "Si", "Si", "Si", "Si", "Si", "Si", "Si", "Si", "Si", "Si", "Si", "Si", "Si", "Si", "Si", "Si", "Si", "Si", "Si", "Si", "Si", "Si", "Si", "Si", "Si", "Si", "Si", "Si", "Si", "Si", "Si", "Si", "Si", "Si", "Si", "Si", "Si", "Si", "Si", "Si", "Si", "Si", "Si", "Si", "Si", "Si", "Si", "Si", "Si", "Si", "Si", "Si", "Si", "Si", "Si", "Si", "Si", "Si", "Si", "Si", "Si", "Si", "Si", "Si", "Si", "Si", "Si", "Si", "Si", "Si", "Si", "Si", "Si", "Si", "Si", "Si", "Si", "Si", "Si", "Si", "Si", "Si", "Si", "Si", "Si", "Si", "Si", "Si", "Si", "Si", "Si", "Si", "Si", "Si", "Ir", "Ir", "Ir", "Ir", "Ir", "Ir", "Ir", "Ir", "Ir", "Ir", "Ir", "Ir", "Ti", "Ti", "Ti", "Ti", "Ir", "Ir", "Ir", "Ir", "Ir", "Ir", "Ir", "Ir", "Ir", "Ir", "Ir", "Ir", "Ti", "Ti", "Ti", "Ti", "Ti", "Ti", "Ti", "Ti", "Ir", "Ir", "Ir", "Ir", "Ir", "Ir", "Ir", "Ir", "Ir", "Ir", "Ir", "Ir", "Ti", "Ti", "Ti", "Ti", "Ir", "Ir", "Ir", "Ir", "Ir", "Ir", "Ir", "Ir", "Ir", "Ir", "Ir", "Ir", "Ti", "Ti", "Ti", "Ti", "Ir", "Ir", "Ir", "Ir", "Ir", "Ir", "Ir", "Ir", "Ir", "Ir", "Ir", "Ir"], "cartesian_positions_angstrom": [[9.989, 1.275, -14.657], [1.338, 6.258, -14.584], [7.104, 6.245, -14.596], [4.235, 1.276, -14.588], [5.712, 8.738, -14.645], [2.758, 8.82, -14.588], [-0.05, 3.816, -14.603], [1.346, 1.219, -14.623], [-1.473, 6.275, -14.556], [-0.046, 8.789, -14.55], [-3.012, 8.768, -14.588], [7.076, 1.257, -14.567], [8.594, 3.807, -14.579], [2.852, 3.811, -14.524], [4.284, 6.201, -14.524], [5.627, 3.773, -14.484], [4.23, 7.983, -12.707], [1.31, 2.888, -12.712], [-1.539, 7.914, -12.623], [7.228, 2.985, -12.661], [-1.492, 2.97, -12.412], [11.42, 0.347, -12.45], [8.538, 0.488, -12.351], [-4.431, 7.93, -12.378], [1.365, 7.966, -12.283], [-0.16, 5.355, -12.297], [-2.899, 5.444, -12.31], [5.676, 0.398, -12.275], [2.762, 0.401, -12.363], [2.832, 5.536, -12.227], [4.165, 2.921, -12.132], [5.686, 5.374, -12.098], [10.087, 1.359, -10.705], [1.138, 6.26, -10.62], [7.272, 6.332, -10.629], [4.178, 1.078, -10.601], [7.156, 1.37, -10.58], [2.794, 8.898, -10.54], [5.686, 8.839, -10.542], [-0.032, 8.755, -10.471], [-1.733, 4.459, -10.481], [2.642, 3.888, -10.573], [1.209, 1.018, -10.596], [4.236, 6.595, -10.537], [5.848, 3.524, -10.531], [-3.123, 8.813, -10.515], [0.423, 3.219, -10.27], [-1.628, 6.891, -10.103], [1.86, 10.026, -8.468], [9.575, 1.121, -7.55], [0.186, 6.604, -8.425], [-5.792, 9.986, -8.348], [3.867, 0.168, -8.343], [-1.892, 3.39, -8.308], [7.668, 6.664, -8.314], [1.885, 3.326, -8.241], [3.855, 6.715, -8.216], [5.777, 3.406, -8.193], [-1.895, 7.86, -7.66], [1.913, 7.876, -7.451], [3.819, 4.485, -7.456], [0.009, 4.48, -7.437], [1.905, 1.121, -7.454], [5.784, 7.81, -7.43], [5.797, 1.165, -7.434], [7.725, 4.485, -7.438], [7.693, 4.442, -5.104], [5.77, 7.773, -5.104], [9.616, 1.11, -5.104], [0.0, 4.442, -5.104], [-1.923, 7.773, -5.104], [1.923, 1.11, -5.104], [3.846, 4.442, -5.104], [1.923, 7.773, -5.104], [5.77, 1.11, -5.104], [-1.923, 5.552, -4.318], [-3.846, 8.883, -4.318], [0.0, 2.221, -4.318], [1.923, 5.552, -4.318], [0.0, 8.883, -4.318], [3.846, 2.221, -4.318], [5.77, 5.552, -4.318], [3.846, 8.883, -4.318], [7.693, 2.221, -4.318], [-1.923, 5.552, -1.963], [-3.846, 8.883, -1.963], [0.0, 2.221, -1.963], [1.923, 5.552, -1.963], [0.0, 8.883, -1.963], [3.846, 2.221, -1.963], [5.77, 5.552, -1.963], [3.846, 8.883, -1.963], [7.693, 2.221, -1.963], [0.0, 6.662, -1.178], [-1.923, 9.993, -1.178], [1.923, 3.331, -1.178], [3.846, 6.662, -1.178], [1.923, 9.993, -1.178], [5.77, 3.331, -1.178], [-3.846, 6.662, -1.178], [0.0, 0.0, -1.178], [-1.923, 3.331, -1.178], [0.0, 6.662, 1.178], [-1.923, 9.993, 1.178], [1.923, 3.331, 1.178], [3.846, 6.662, 1.178], [1.923, 9.993, 1.178], [5.77, 3.331, 1.178], [-3.846, 6.662, 1.178], [5.77, 9.993, 1.178], [-1.923, 3.331, 1.178], [1.923, 7.773, 1.963], [5.77, 1.11, 1.963], [3.846, 4.442, 1.963], [5.77, 7.773, 1.963], [9.616, 1.11, 1.963], [7.693, 4.442, 1.963], [-1.923, 7.773, 1.963], [1.923, 1.11, 1.963], [0.0, 4.442, 1.963], [1.923, 7.773, 4.318], [5.77, 1.11, 4.318], [3.846, 4.442, 4.318], [5.77, 7.773, 4.318], [9.616, 1.11, 4.318], [7.693, 4.442, 4.318], [-1.923, 7.773, 4.318], [1.923, 1.11, 4.318], [0.0, 4.442, 4.318], [3.846, 8.883, 5.104], [7.693, 2.221, 5.104], [5.77, 5.552, 5.104], [-3.846, 8.883, 5.104], [0.0, 2.221, 5.104], [-1.923, 5.552, 5.104], [0.0, 8.883, 5.104], [3.846, 2.221, 5.104], [1.923, 5.552, 5.104], [7.69, 2.22, 7.431], [1.92, 5.552, 7.444], [3.866, 8.881, 7.469], [-0.028, 8.881, 7.469], [3.829, 2.202, 7.468], [0.009, 2.201, 7.469], [-1.938, 5.574, 7.469], [5.776, 5.573, 7.468], [-3.849, 8.882, 7.499], [1.918, 9.987, 8.174], [5.761, 3.334, 8.173], [-1.922, 3.335, 8.174], [3.829, 6.655, 8.247], [1.918, 3.346, 8.246], [0.009, 6.654, 8.245], [-5.765, 9.988, 8.342], [-1.937, 9.989, 8.342], [-3.852, 6.672, 8.343], [7.686, 0.006, 10.496], [5.771, 3.327, 10.495], [9.603, 3.328, 10.496], [-0.002, 6.659, 10.601], [3.838, 6.66, 10.604], [1.917, 3.334, 10.603], [-5.765, 9.986, 10.754], [-3.854, 6.678, 10.754], [-1.944, 9.986, 10.753], [5.795, 1.129, 11.333], [7.685, 4.404, 11.335], [9.574, 1.13, 11.334], [1.916, 7.822, 11.379], [3.884, 4.415, 11.378], [-0.051, 4.416, 11.378], [-1.865, 7.735, 11.533], [5.698, 7.738, 11.54], [1.914, 1.184, 11.538], [8.911, 1.511, 13.536], [7.681, 3.644, 13.538], [6.449, 1.51, 13.536], [1.909, 8.329, 13.698], [-0.493, 4.164, 13.698], [4.317, 4.162, 13.699], [-1.192, 7.345, 13.795], [1.912, 1.972, 13.801], [5.011, 7.342, 13.802], [-3.867, 8.884, 13.839], [6.052, 3.161, 15.164], [9.313, 3.163, 15.162], [7.681, 0.337, 15.16], [0.513, 2.995, 15.404], [0.391, 8.041, 15.401], [3.425, 8.04, 15.405], [-1.005, 5.623, 15.399], [4.82, 5.621, 15.402], [3.306, 2.996, 15.403], [-2.471, 8.082, 15.566], [6.286, 8.085, 15.572], [1.905, 0.495, 15.569], [10.591, 0.54, 15.624], [4.764, 0.544, 15.618], [7.675, 5.586, 15.619], [1.912, 5.553, 15.614], [0.472, 9.727, 17.546], [3.349, 9.739, 17.548], [-2.425, 4.708, 17.545], [-0.996, 2.211, 17.548], [4.819, 2.215, 17.547], [6.252, 4.704, 17.547], [3.327, 4.729, 17.588], [0.492, 4.736, 17.58], [1.904, 7.186, 17.582], [-5.368, 9.756, 17.678], [-2.346, 9.765, 17.663], [-3.863, 7.131, 17.664], [7.671, 2.223, 17.62], [-0.956, 7.204, 17.706], [4.759, 7.2, 17.71], [1.904, 2.252, 17.712], [4.801, 3.889, 19.806], [1.907, 8.901, 19.807], [-0.987, 3.89, 19.812], [-3.86, 8.892, 19.84], [9.103, 1.401, 19.753], [6.212, 6.369, 19.784], [3.354, 1.42, 19.784], [0.454, 6.385, 19.766], [7.684, 3.856, 19.743], [4.75, 8.868, 19.787], [1.898, 3.862, 19.766], [-0.938, 8.859, 19.773], [6.265, 1.4, 19.744], [3.374, 6.404, 19.764], [0.454, 1.432, 19.792], [-2.386, 6.372, 19.777], [1.891, 5.552, 21.964], [4.787, 0.547, 21.944], [7.684, 5.549, 21.947], [10.551, 0.556, 21.96], [6.216, 3.067, 21.923], [3.324, 8.026, 21.959], [0.467, 3.083, 21.964], [-2.422, 8.06, 21.933], [4.761, 5.534, 21.944], [7.678, 0.536, 21.936], [-0.96, 5.534, 21.948], [1.923, 0.543, 21.942], [3.356, 3.091, 21.942], [0.502, 8.037, 21.936], [9.128, 3.069, 21.937], [6.26, 8.057, 21.935], [-0.96, 7.216, 24.065], [1.907, 2.224, 24.047], [4.801, 7.226, 24.036], [7.699, 2.218, 24.016], [3.341, 4.746, 24.125], [0.445, 9.678, 24.097], [-2.405, 4.732, 24.124], [-5.297, 9.725, 24.124], [1.894, 7.216, 24.151], [4.789, 2.197, 24.087], [-3.832, 7.22, 24.123], [-0.974, 2.22, 24.132], [0.452, 4.739, 24.142], [-2.402, 9.696, 24.138], [6.238, 4.741, 24.102], [3.366, 9.695, 24.129]]}}], "notes_on_the_results": {"notes": ["the chemical potentials given are in the middle of the range that the two crystals allow; the search could add or remove atoms at those, as if from a reservoir, and the interface energy includes what that gained; had the two crystals been their only source, with pure elements left over, the same cells would give about 0.2 J/m², or less if those elements reacted in turn"]}, "run_times": ["structure search with the learned potential PET-MAD, 3 runs (202 to 264 atoms): 865 to 1,284 s each on 16 vCPUs (AMD EPYC, Intel Xeon).", "r²SCAN relaxation in our DFT code (264 atoms): 747 s on 60 vCPUs (AMD EPYC).", "r²SCAN single point in our DFT code (264 atoms): 1,399 s on 60 vCPUs (AMD EPYC)."]}